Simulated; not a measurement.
{"formula": "Na3VO4·3H2O", "space_group": "R3", "property": "point defect", "of": {"defect": "Mo on V's site"}, "method": {"name": "r²SCAN supercell at one k-point, searched from several starting structures in PBEsol, corrected for its size, and set against HSE06's band edges", "program": "VASP 6.6.1, with our DFT code for the band edges and the permittivity, and pydefect 0.10.1 for the correction"}, "notes": ["Charges from +1 to −1 were calculated, in a supercell of 102 atoms whose images lie 10.1 Å apart. There, at one mean-value k-point, away from Γ, VASP relaxed ten defect structures with PBEsol, and then, with r²SCAN, the best at each charge that the defect held. A relaxation stops, often at its first step in the second functional, once it is predicted to gain under 4 meV more in the first or 8 meV in the second, and that gain is counted. One that runs out of steps may have up to 50 meV left. The size correction (after Kumagai and Oba) uses a static permittivity of 6.6 to 6.9 by axis.", "Only the nearest neighbours are listed, so longer bonds may be left out.", "The remaining notes are on the crystal's structure and ground state.", "In a chromate or an alkali metal's vanadate, the gap in r²SCAN can be too wide, as four were by 15 to 23% in our tests."], "caution": "Some of these results are doubtful; see the notes after them.", "structure": {"cell": {"a": 8.438, "c": 7.711}, "sites": [["Na", "9b", 0.0188, 0.2317, 0], ["V", "3a", 0, 0, 0.5888], ["O", "3a", 0, 0, 0.8089], ["O", "9b", 0.0831, 0.2171, 0.5048], ["O", "9b", 0.1243, 0.6891, 0.8624], ["H", "9b", 0.0145, 0.6748, 0.1863], ["H", "9b", 0.0371, 0.8336, 0.3049]], "relaxed_in": "r²SCAN", "starting_structure": "a calculated one from the Materials Project"}, "values": {"stable_charges": null, "transition_levels": null}, "ground_state": {"method": "r²SCAN", "program": "our DFT code", "energy_above_hull_meV_per_atom": 0, "magnetic_order": "none"}, "notes_on_the_results": {"notes": ["The band edges are HSE06's, by our DFT code, 5.7 eV apart. Aligned by the mean electrostatic potential, HSE06's valence-band top lies 0.72 eV below r²SCAN's, and its conduction-band bottom 0.59 eV above r²SCAN's, whose gap is 4.40 eV with the supercell's settings. Unless it is said below, a deep level stays put while those edges move, so its depth changes by that edge's shift.", "The defect's levels aren't settled, since at a charge of 0 and −1 a run didn't finish or didn't settle.", "The study goes on without counting those runs of the defect, so none of the numbers below is settled. That leaves no calculated state at a charge of −1, though one there may be stable. It may lie far lower, so any formation energy below may be far too high, and any charge beyond those that were calculated is a guess. As the Fermi level rises through the gap, the defect's charge goes from +1 to 0. (+1/0) lies 3.46 eV above the valence-band top and 2.24 eV below the conduction-band bottom: its electron traps itself on a single Mo (one with 4 O neighbours). That comes from the closed shell's own orbital, counted from the band edge, which avoids the self-interaction that spreads such a carrier. This level moves with that edge, so HSE06's shift is no part of its depth.", "At a charge of +1, it has 4 O at 1.77 Å, where V had 4 O at 1.70 to 1.73 Å. At a charge of 0 the defect has the trapped electron. 69% of its orbital is on one Mo, with 18% in all on two O nearby. The Mo's 4 bonds to O, of 1.77 Å, lengthen by between 0.04 and 0.08 Å.", "Formation energy, not settled: 0.06 eV with the Fermi level in mid-gap (−2.79 eV at the valence-band top and 0.68 eV at the conduction-band bottom), under the conditions of growth that favour the defect most, with chemical potentials, counted from the elements at 0 K, of −4.70 eV for Mo and −5.99 eV for V, in equilibrium with H₂ gas at 1000 K and 1 bar, solid NaOH·4H₂O from the Materials Project, solid NaOH·H₂O from the Materials Project and solid Na₂MoO₄ from the Materials Project. Where the energy is below zero, the defect would form until it had moved the Fermi level.", "At a charge of 0 the defect can capture a hole from the valence-band top, which frees 3.46 eV. Its luminescence isn't settled, since its levels aren't, so these numbers are only for information. The atoms then move, by 2.2 amu^½ Å in mass-weighted distance, and give 1.25 eV to phonons, so the emission peaks at 2.21 eV. Of that relaxation, 0.46 eV is the correction for the cell's size, mostly for the ions' polarisation beyond it. The motion and its forces are only those within the cell. By the forces that set off that motion, the phonons' mean energy is 121 meV, and so the Huang–Rhys factor is 10. That makes the band 0.92 eV wide at half its height in the cold, and 0.92 eV at 300 K. The two states' parabolas cross 0.98 eV up, which is the classical barrier to capture without light. Any error in HSE06's gap passes into these energies.", "At a charge of 0 and −1 at least one starting structure didn't settle, or rearranged the whole cell, and is left out. Where Mo has a partly filled d or f shell, its levels are less sure, since r²SCAN misplaces such a shell."], "on_the_method": {"known_error": "Twenty donors' levels were 0.15 eV from measured ones on average, but the seven deeper than 0.1 eV were 0.4 off and the worst 1.4; formation energies were 0.5 eV off for Schottky and Frenkel pairs, nearly all in halides, and a like calculation of neutral oxygen vacancies was 0.8 eV off."}}, "run_times": {"this_property": ["Our DFT code, r²SCAN single point (17 atoms, 4×4×4 k-mesh): 8 s on 4 vCPUs (Intel Xeon).", "Our DFT code, HSE06 single point with band energies (17 atoms, 54 k-points, bands at 3 k-points): 36 s on 16 vCPUs (Intel Xeon).", "Our DFT code, r²SCAN single point with band energies (17 atoms, 128 k-points, bands at 4 k-points): 10 s on 4 vCPUs (Intel Xeon).", "Our DFT code, r²SCAN DFPT Γ-point phonons, permittivity and Born charges with their ground state (17 atoms, 4×4×4 k-mesh, further k-points of its own for the field's response): 22 s on 16 vCPUs (AMD EPYC).", "pydefect, finite-size charge corrections, 11 runs: 2 to 7 s each on 4 vCPUs, summing to 40 s.", "Its runs, timed or not, include those on the perfect crystal, and any on an element, but not those behind its hull of competing phases."]}}